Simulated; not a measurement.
{"formula": "YNi4P2", "space_group": "P4_2/mnm", "property": "orbital make-up of the electronic states", "method": {"name": "r²SCAN, with Löwdin's projections of the states", "program": "our DFT code", "known_error": "In our tests on 61 crystals, our DFT code and VASP agreed within 0.05 eV on a centre and 1 point on a share nine times in ten, but another choice of orbitals often changes a share by 10 to 60% of itself, and typically moves a centre by 0.1 eV, or by 0.3 for an early metal's d and 0.7 for a metal's p."}, "notes": ["Our DFT code projects the states on free atoms' orbitals, made orthogonal by Löwdin's method, and our own script averages over energy, so counts and shares are approximate.", "A shell's centre is the mean energy of the middle 80% of its filled states, over all its element's atoms, and its marks are the means around their 10% and 90% points. Its count includes its share of the bonds, so a formally empty shell has one too.", "Energies are from the Fermi level, and states are counted down to −12 eV, or −17 for Y 4d and P 3p. A shell may have gaps between its marks, so its centre is a mean and needn't be a level. Weight in a distant band can pull a mark far out, and the centre too.", "Densities of states are of both spins, and are converged to about 5%, except beside narrow peaks and in dips. Those at the Fermi level are averaged over about 0.1 eV, so beside a steep edge they take in its tail.", "The rest of the states lies in shells that aren't named, such as most elements' outer s, or in no orbital, as between the atoms. Most metals' empty p shells aren't projected on, so their neighbours' counts and shares take in part of that weight.", "The d shell of Y is wide enough to take in part of the neighbours' states, so its weight in the filled states and at the Fermi level can be too high."], "structure": {"cell": {"a": 7.067, "c": 3.568}, "sites": [["Y", "2a", 0, 0, 0], ["Ni", "8i", 0.1633, 0.584, 0], ["P", "4f", 0.2791, 0.2791, 0]], "relaxed_in": "r²SCAN", "starting_structure": "a calculated one from the Materials Project"}, "values": {"filled_shells": {"Y 4d": {"electrons_per_atom": 2.4, "centre_eV": null, "lower_mark_eV": null, "upper_mark_eV": -0.6}, "Ni 3d": {"electrons_per_atom": 8.8, "centre_eV": -2.16, "lower_mark_eV": -4.1, "upper_mark_eV": -0.8}, "P 3p": {"electrons_per_atom": 3.8, "centre_eV": -5.01, "lower_mark_eV": -6.9, "upper_mark_eV": -1.6}}, "states_at_the_fermi_level_per_eV_per_atom": 0.72, "mean_states_per_eV_per_atom_in_ranges_from_the_fermi_level": {"−1.5 to 0 eV": 1.19, "−0.3 to 0 eV": 0.7, "0 to 0.3 eV": 0.7, "0 to 1.5 eV": 0.4}, "shares_at_the_fermi_level_percent": {"Ni 3d": 69, "P 3p": 16, "Y 4d": 10, "the rest": 5}, "states_at_the_fermi_level_per_eV_per_atom_of_its_element": {"Y 4d": 0.52, "Ni 3d": 0.87, "P 3p": 0.39}}, "ground_state": {"method": "r²SCAN", "program": "our DFT code", "energy_above_hull_meV_per_atom": 9, "magnetic_order": "none"}, "notes_on_the_results": {"notes": ["Part of Y 4d lies far down, among the s bands, which pull its lower mark down to −10.0 eV, and can pull its centre too, which comes out at −3.62 eV, so neither is given as a value.", "Within 1.5 eV of the Fermi level the density of states, per eV and atom and averaged over about 0.1 eV, is highest (1.93) at −1.15 eV. Within 1.5 eV of the Fermi level it is lowest (0.18) at +0.75 eV."]}, "run_times": {"this_property": ["Our DFT code, r²SCAN single point with density of states (14 atoms, 250 k-points, 1,800-point k-mesh for the density of states): 20 s on 16 vCPUs (AMD EPYC)."]}}